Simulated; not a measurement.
{"formula": "CaGa4Al2", "space_group": "Cmcm", "property": "orbital make-up of the electronic states", "method": {"name": "r²SCAN, with Löwdin's projections of the states", "program": "our DFT code", "known_error": "In our tests on 61 crystals, our DFT code and VASP agreed within 0.05 eV on a centre and 1 point on a share nine times in ten, but another choice of orbitals often changes a share by 10 to 60% of itself, and typically moves a centre by 0.1 eV, or by 0.3 for an early metal's d and 0.7 for a metal's p."}, "notes": ["Our DFT code projects the states on free atoms' orbitals, made orthogonal by Löwdin's method, and our own script averages over energy, so counts and shares are approximate.", "A shell's centre is the mean energy of the middle 80% of its filled states, over all its element's atoms, and its marks are the means around their 10% and 90% points. Its count includes its share of the bonds, so a formally empty shell has one too.", "Energies are from the Fermi level, and states are counted down to −17 eV. A shell may have gaps between its marks, so its centre is a mean and needn't be a level. Weight in a distant band can pull a mark far out, and the centre too.", "Densities of states are of both spins, and are converged to about 5%, except beside narrow peaks and in dips. Those at the Fermi level are averaged over about 0.1 eV, so beside a steep edge they take in its tail.", "The rest of the states lies in shells that aren't named, such as most elements' outer s, or in no orbital, as between the atoms. Most metals' empty p shells aren't projected on, so their neighbours' counts and shares take in part of that weight.", "The empty d shell of Ca is projected on for the shares, and not for the counts.", "The d shell of Ca is wide enough to take in part of the neighbours' states, so its weight at the Fermi level can be too high."], "structure": {"cell": {"a": 15.575, "b": 5.919, "c": 6.028}, "sites": [["Ca", "4c", 0, 0.2455, 0.25], ["Ga", "8e", 0.1662, 0, 0], ["Ga", "8g", 0.0785, 0.744, 0.25], ["Al", "8e", 0.3257, 0, 0]], "relaxed_in": "r²SCAN", "starting_structure": "a calculated one from the Alexandria database"}, "values": {"filled_shells": {"Ga 4s": {"electrons_per_atom": 1.0, "centre_eV": -7.05, "lower_mark_eV": -10.1, "upper_mark_eV": -2.7}, "Ga 4p": {"electrons_per_atom": 2.4, "centre_eV": -3.51, "lower_mark_eV": -8.0, "upper_mark_eV": -1.0}, "Al 3p": {"electrons_per_atom": 2.0, "centre_eV": -3.71, "lower_mark_eV": -8.8, "upper_mark_eV": -0.9}}, "states_at_the_fermi_level_per_eV_per_atom": 0.3, "mean_states_per_eV_per_atom_in_ranges_from_the_fermi_level": {"−1.5 to 0 eV": 0.28, "−0.3 to 0 eV": 0.22, "0 to 0.3 eV": 0.3, "0 to 1.5 eV": 0.33}, "shares_at_the_fermi_level_percent": {"Ga 4p": 39, "Ca 3d": 24, "Al 3p": 21, "Ga 4s": 9, "the rest": 8}, "states_at_the_fermi_level_per_eV_per_atom_of_its_element": {"Ca 3d": 0.5, "Ga 4s": 0.045, "Ga 4p": 0.2, "Al 3p": 0.22}}, "ground_state": {"method": "r²SCAN", "program": "our DFT code", "energy_above_hull_meV_per_atom": 44, "magnetic_order": "none"}, "notes_on_the_results": {"notes": ["Within 1.5 eV of the Fermi level the density of states, per eV and atom and averaged over about 0.1 eV, is highest (0.58) at +1.35 eV. Within 1.5 eV of the Fermi level it is lowest (0.15) at +0.55 eV.", "The remaining notes are on the crystal's structure and ground state.", "The crystal's relaxation began in space group C2/c with 14 atoms in the primitive cell, and ended within 0.03 Å of the higher symmetry of space group Cmcm."]}, "run_times": {"this_property": ["Our DFT code, r²SCAN single point with density of states, 2 runs (14 atoms, 294 k-points, 1,584-point k-mesh for the density of states): 33 to 41 s each on 16 vCPUs (AMD EPYC).", "Of these, the runs added for the analysis of the shells (methods run: r²SCAN) used 11 vCPU-minutes.", "Of these, the runs added for the analysis of the Fermi level (methods run: r²SCAN) used 8.8 vCPU-minutes.", "A calculation may also rest on runs that weren't added for it."]}}